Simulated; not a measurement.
{"formula": "Na3Ce2CrS6", "space_group": "C2/m", "property": "plasma frequency and Fermi velocity", "method": {"name": "r²SCAN", "program": "The DFT code and BoltzTraP2 26.3.1", "known_error": "In our tests on 28 metals, its plasma frequencies missed the measured ones by 13% in the median and were mostly too high, most of all in the magnets Fe and FeSn, at 1.7 and 2.6 times the measured."}, "notes": ["BoltzTraP2 interpolated the bands from 654 irreducible k-points. The sums over the Fermi surface are at 300 K, without spin–orbit coupling. The plasma frequency is Drude's, unscreened. All electrons are taken to have one mean free path λ, which isn't calculated. Correlations that make electrons heavier are left out.", "These are the figures of the magnetic order that is given, and can change much with that order.", "Where Ce's 4f states lie at the Fermi level, their correlation can make the real velocity and plasma frequency far lower.", "The remaining notes are on the crystal's structure and ground state.", "r²SCAN leaves the 4f electron of trivalent Ce at the Fermi level, which can make an insulator a metal. A partly filled 4f shell has several states in r²SCAN, and a calculation can end in one that is up to 0.1 eV per atom above the lowest.", "Without a U, r²SCAN can turn an insulating sulfide or selenide with moments into a metal, as r²SCAN did GaV₄S₈ in our tests, though most such metals had no gap in HSE06 either.", "r²SCAN can give a metal moments that are too large, or that the real one lacks, and can choose the wrong order."], "caution": "Some of these results are doubtful; see the notes after them.", "structure": {"cell": {"a": 6.885, "b": 11.936, "c": 7.013, "beta": 109.19}, "sites": [["Na", "2a", 0, 0, 0], ["Na", "4g", 0, 0.3366, 0], ["Ce", "4h", 0, 0.167, 0.5], ["Cr", "2d", 0, 0.5, 0.5], ["S", "4i", 0.2754, 0, 0.7184], ["S", "8j", 0.2245, 0.3505, 0.725]], "relaxed_in": "r²SCAN", "starting_structure": "a calculated one from the Alexandria database"}, "values": {"plasma_frequency_eV": 0.27, "rms_fermi_velocity_1e5_m_per_s": 0.53, "resistivity_times_mean_free_path_1e-16_ohm_m2": 468, "lowest_plasma_frequency_eV": 0.15, "highest_plasma_frequency_eV": 0.38, "resistivity_times_mean_free_path_along_best_axis_1e-16_ohm_m2": 286, "resistivity_times_mean_free_path_along_worst_axis_1e-16_ohm_m2": 942, "spin_polarisation_of_current_percent": 100}, "ground_state": {"method": "r²SCAN", "program": "dft", "energy_above_hull_meV_per_atom": 73, "magnetic_order": "ferromagnetic", "kind_of_order_is_decided_in_this_method": false}, "notes_on_the_results": {"notes": ["The plasma frequency is 0.38 eV along [101], 0.21 along b and 0.15 at 3° from [10−1], with a root mean square of 0.27.", "The resistivity times λ is 286 × 10⁻¹⁶ Ω m² at 4° from [101], 539 along b and 942 at 3° from [10−1], with a harmonic mean of 468.", "The mean plasma frequency is 0.27 eV for the majority spin and 0.00 eV for the minority spin, which add in squares. In these sums the two spins have 0.22 and 0.00 states per eV and atom. With one relaxation time, the current's spin polarisation is 100%, in favour of the majority spin.", "A plasma frequency under 0.2 eV may be mostly the k-mesh's noise.", "The remaining notes are on the crystal's structure and ground state.", "The magnetic order is undecided, since the lowest states are too close to rank with confidence."]}, "run_times": {"this_property": ["r²SCAN single point with band energies, 5 runs (12 atoms, 360 k-points, spin-polarised): from 2.9 min (bands at 94 k-points) to 4.6 min (bands at 320 k-points) on 16 vCPUs (Intel Xeon), summing to 19 min.", "BoltzTraP2, band interpolation and Boltzmann transport, 3 runs (12 atoms, 4 bands): from 2 s (94 irreducible k-points) to 5 s (654 irreducible k-points) on 4 vCPUs, summing to 10 s.", "Together these used 5.0 vCPU-hours."]}}